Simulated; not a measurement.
{"formula": "SrSbBr", "space_group": "P2_1/m", "property": "band gap", "method": {"name": "HSE06, without phonons or spin–orbit coupling, but for the values that name the coupling", "program": "dft", "known_error": "In our tests HSE06 closed several narrow gaps, of up to 0.3 eV, and an optical one of 0.75 eV. A zero can also be false where the real crystal has a lower symmetry."}, "notes": ["The calculation keeps the crystal's symmetry, so it could miss a gap that needs orbitals or charges to order, or atoms to pair.", "The change that spin–orbit coupling makes to the gap is from HSE06 made self-consistent with it.", "A gap that the coupling opens usually lies between inverted bands.", "The remaining notes are on the crystal's structure and ground state.", "The ground state's two gaps alone don't show whether spin–orbit coupling has inverted the bands."], "caution": "The crystal's structure or ground state is in some doubt; see the notes after the results.", "structure": {"cell": {"a": 4.392, "b": 4.344, "c": 9.49, "beta": 90.7}, "sites": [["Sr", "2e", 0.2403, 0.25, 0.2784], ["Sb", "2e", 0.7246, 0.25, 0.0019], ["Br", "2e", 0.2539, 0.25, 0.6178]], "relaxed_in": "r²SCAN+rVV10", "starting_structure": "a calculated one from the Open Quantum Materials Database"}, "values": {"band_gap_eV": 0.0, "band_gap_with_spin_orbit_eV": 0.17}, "ground_state": {"method": "r²SCAN+rVV10", "program": "dft", "energy_above_hull_meV_per_atom": 0, "band_gap_eV": 0.0, "band_gap_with_spin_orbit_eV": 0.12, "magnetic_order": "none"}, "notes_on_the_results": {"notes": ["The valence and conduction bands overlap, by at least 0.03 eV.", "The remaining notes are on the crystal's structure and ground state.", "The ground state's bands, in r²SCAN+rVV10, touch or overlap only slightly, and that functional can close a real gap."]}, "run_times": {"this_property": ["HSE06 single point with band energies (6 atoms, 72 k-points, bands at 12 k-points): 22 s on 16 vCPUs (AMD EPYC).", "HSE06+SOC single point with band energies, 11 runs (6 atoms, 72 k-points): from 92 s to 3.4 min (both of those: bands at 15 k-points) on 16 vCPUs, summing to 27 min.", "Together these used 7.3 vCPU-hours."]}}